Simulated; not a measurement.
{"formula": "Bi2MoO6", "space_group": "Pbca", "property": "effective masses", "method": {"name": "r²SCAN without spin–orbit coupling or phonons, as the bare bands' conductivity masses, averaged over each edge's carriers at 300 K", "program": "The DFT code and BoltzTraP2 26.3.1"}, "notes": ["A carrier's mass is the harmonic mean over directions.", "The distance to the next band is the least at one k-point, among the states within 0.1 eV of the edge.", "Spin–orbit coupling on its heavy atoms can change the masses markedly.", "Values are capped at 50 mₑ. A heavier mass is only rough, and the interpolation's noise can make it far too light.", "Coordinates of k are in the reciprocal axes of the conventional cell."], "caution": "Some of these results are doubtful; see the notes after them.", "values": {"electron_mass_mₑ": 0.4, "electron_masses_by_direction_mₑ": {"along b": 0.23, "along a": 0.31, "along c": "over 50"}, "electron_density_of_states_mass_mₑ": 0.95, "effective_density_of_conduction_states_at_300_K_per_cm3": 2.3e+19, "conduction_bottom_at": "Γ", "distance_to_the_next_conduction_band_eV": 0.0, "hole_mass_mₑ": 2.5, "hole_masses_by_direction_mₑ": {"along b": 1.7, "along c": 2.1, "along a": 6.2}, "hole_density_of_states_mass_mₑ": 7.8, "effective_density_of_valence_states_at_300_K_per_cm3": 5.4e+20, "valence_top_at": "near k = (0.2, 0.32, 0)", "distance_to_the_next_valence_band_eV": 0.0}, "structure": {"cell": {"a": 5.366, "b": 5.353, "c": 16.778}, "sites": [["Bi", "8c", 0.0207, 0.0619, 0.3272], ["Mo", "4a", 0, 0, 0], ["O", "8c", 0.0707, 0.5028, 0.3905], ["O", "8c", 0.2126, 0.7185, 0.0166], ["O", "8c", 0.2418, 0.705, 0.7503]], "relaxed_in": "r²SCAN", "starting_structure": "a calculated one from the Alexandria database"}, "ground_state": {"method": "r²SCAN", "program": "dft", "energy_above_hull_meV_per_atom": 56, "magnetic_order": "none"}, "notes_on_the_results": {"notes": ["Electrons, whose edge lies at Γ: 0.23 mₑ along b, 0.31 along a and 53 along c, with a harmonic mean of 0.40. Their density-of-states mass, with all bands and valleys, is 0.95 mₑ. At the edge's own wavevector, the next band lies 0.01 eV higher. Among the states within 0.1 eV of the edge, that vertical distance falls to zero.", "HSE06 puts the valence top near k = (0.33, 0.33, 0), so the holes' masses may differ from these.", "The gap of these bands, 0.50 eV, is well under HSE06's with spin–orbit coupling, 1.04, so a light band's mass is probably too light.", "A check of the slopes at some points suggests that the interpolation makes the holes about 8% too heavy.", "The remaining notes are on the crystal's structure and ground state.", "The crystal lies 56 meV per atom above another structure of this formula, a measured one (COD 9011351) in space group Pca2_1.", "The ground state's band edges weren't searched for again with spin–orbit coupling, so its gap with that may be too wide.", "In r²SCAN, a gap as narrow as this crystal's is often half the real one, or less."], "on_the_method": {"known_error": "These bands' gap is far from HSE06's, which our tests don't cover, and a light band's mass can then be off by a factor of two or more."}}, "run_times": {"this_property": ["r²SCAN single point with band energies, 7 runs (36 atoms, 50 k-points): from 12 s (bands at 1 k-point) to 2.1 min (bands at 320 k-points) on 16 vCPUs (AMD EPYC), summing to 8.2 min.", "BoltzTraP2, band interpolation and Boltzmann transport (36 atoms, 10 bands, 683 irreducible k-points): 15 s on 4 vCPUs (AMD EPYC).", "Together these used 2.2 vCPU-hours."]}}